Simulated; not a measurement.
{"formula": "TlInTe2", "space_group": "I4/mcm", "property": "relaxed structure and ground state", "method": {"name": "rVV10", "program": "VASP 6.6.1", "in_general": "The crystal is relaxed with density functional theory in VASP, a plane-wave PAW code, using rVV10, a nonlocal van der Waals functional, with spin. DFT starts from a learned potential's guess (PET-MAD or PET-OMat) where that lies near the starting structure, and from the starting structure too where the guess goes far. A few collinear magnetic orders are tried wherever a moment survives, and the relaxation keeps the starting symmetry unless such an order lowers it. All this is at 0 K, for perfectly ordered crystals, without zero-point energy, spin–orbit coupling or a Hubbard U. VASP gives the energies, forces and stresses, and our own optimiser moves the atoms and the cell, with the stress corrected for the finite cutoff.", "caveats": ["Spin–orbit coupling, which is left out, may narrow or close this gap. In our tests on 202 insulators with thallium, pooled over methods from PBE and r²SCAN to hybrids and G₀W₀, it took 0.15 eV off the gap in the median, and up to 1.0."]}, "structure": {"cell": {"a": 8.664, "c": 7.343}, "sites": [["Tl", "4a", 0, 0, 0.25], ["In", "4b", 0, 0.5, 0.25], ["Te", "8h", 0.1821, 0.6821, 0]], "relaxed_in": "rVV10", "starting_structure": "a measured one from the Crystallography Open Database", "before_relaxation": {"space_group": "I4/mcm", "cell": {"a": 8.478, "c": 7.185}, "sites": [["Tl", "4a", 0, 0, 0.25], ["In", "4b", 0, 0.5, 0.25], ["Te", "8h", 0.18, 0.68, 0]]}}, "values": {"volume_Å3_per_atom": 34.45, "density_g_per_cm3": 6.92, "formation_energy_eV_per_atom": -0.343, "band_gap_eV": 0.32, "least_direct_gap_eV": 0.6, "magnetic_order": "none"}, "measured": ["Measured at an unlisted temperature: a = 8.478 Å and c = 7.185 Å (Banys et al., Materials Letters 9, 269, 1990; COD 1537729). The relaxed volume is 6.7% larger. In the measured cell, the relaxed fractional coordinates put every atom within 0.03 Å of its measured place."], "notes_on_the_results": {"notes": ["Relaxed TlInTe₂: space group I4/mcm, 8 atoms in the primitive cell, 34.45 Å³ per atom, 6.92 g/cm³", "Neighbours: Tl has 8 Te at 3.67 Å and 2 Tl at 3.67 Å. In has 4 Te at 2.89 Å [InTe₄ tetrahedron, angles 101 to 114°]. Te has 2 In at 2.89 Å (79° apart) and 4 Tl at 3.67 Å. The shortest In–In distance is 3.67 Å.", "Formation energy: −0.343 eV per atom, from hcp Tl (space group P6_3/mmc), fcc In (space group Fm-3m, not its usual form) and trigonal Te (space group P3_121).", "Magnetism: no moments survive from a start with parallel spins.", "Band gap (rVV10): 0.32 eV, indirect, from the zone-boundary point k = (1, 0, 0) to a point near k = (0.5, 0.5, 0.26). The least direct gap is 0.60 eV, at a point near k = (1, 0, 0.12). Spin–orbit coupling, which is left out, may narrow or close this gap. In our tests on 202 insulators with thallium, pooled over methods from PBE and r²SCAN to hybrids and G₀W₀, it took 0.15 eV off the gap in the median, and up to 1.0. Here k is in the reciprocal axes of the conventional cell."]}, "run_times": {"this_calculation": ["VASP, rVV10 single point (8 atoms, 3×3×3 k-mesh, spin-polarised, light settings): 38 s on 16 vCPUs (AMD EPYC).", "The learned potential PET-OMat, finite-difference Hessian to precondition DFT's relaxation, 2 runs (8 atoms): 9 to 10 s each on 4 vCPUs (AMD EPYC).", "VASP, rVV10 relaxation, 2 runs (8 atoms): 2.7 min (3×3×3 k-mesh, 4 steps) and 2.7 min (72 k-points, 3 steps) on 16 vCPUs.", "VASP, rVV10 single point with band energies (8 atoms, 72 k-points, bands at 115 k-points): 4.2 min on 16 vCPUs (AMD EPYC).", "Together these used 2.7 vCPU-hours."]}}